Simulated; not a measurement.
{"formula": "Rb2MnI2Br4", "space_group": "I4/mmm", "property": "relaxed structure and formation energy", "method": {"name": "r²SCAN+U+rVV10 (U = 1.7 eV on Mn)", "program": "dft", "known_error": "On oxides and halides with a U in our tests, it missed measured formation enthalpies by 0.03 eV per atom and volumes by 2% on average. Its competing phases and elements may have used any of our builds. Put on one zero, their energies agreed within 0.13 meV per atom in nine of ten, but about one magnetic run in fifty ended in another state."}, "notes": ["A learned potential took the relaxation's first steps, and DFT finished it. No distortion of lower symmetry was looked for, except any that an order of spins or orbitals brings, so the crystal may be unstable against one.", "The hull is built from a list of measured and predicted phases of these elements, in the same method. Most of those were relaxed by a learned potential and then loosely by DFT, which in a few left the potential's cell as it was.", "The energies of the metals with a U, and of O₂, F₂ and Cl₂, each have a shift that is fitted to measured formation enthalpies.", "The states at the Fermi level are averaged over about 0.1 eV.", "The formation energy is relative to bcc Rb, Mn's fitted energy, solid I₂ and solid Br₂.", "Our list of phases has no other structure of this formula, so none was compared.", "r²SCAN+U+rVV10 can choose the wrong magnetic order, or give one to a crystal that really has none."], "caution": "Some of these results are doubtful; see the notes after them.", "values": {"formation_energy_eV_per_atom": -1.21, "energy_above_hull_meV_per_atom": 119, "band_gap_eV": 0.0, "states_at_fermi_level_per_eV_per_atom": 0.32, "unenhanced_sommerfeld_coefficient_mJ_per_K2_per_mol_of_atoms": 0.76, "density_g_per_cm3": 4.44, "volume_Å3_per_atom": 33.2, "magnetic_order": "ferromagnetic", "kind_of_order_is_decided_in_this_method": true, "net_moment_μB_per_formula_unit": 3.02, "formation_energy_with_spin_orbit_eV_per_atom": -1.212, "band_gap_with_spin_orbit_eV": 0.0, "states_at_fermi_level_with_spin_orbit_per_eV_per_atom": 0.31, "dimensions_of_bonding": 3, "is_polar": false, "nearest_neighbours_Å": {"Mn–Br": 2.5, "Mn–I": 2.77, "Rb–Br": 3.71}, "neighbours": {"Rb": "8 Br at 3.71 Å and 4 I at 3.89 Å [RbBr₈I₄ cuboctahedron]", "Mn": "4 Br at 2.50 Å and 2 I at 2.77 Å [MnBr₄I₂ octahedron]", "I": "1 Mn at 2.77 Å and 4 Rb at 3.89 Å", "Br": "1 Mn at 2.50 Å and 4 Rb at 3.71 Å"}, "lowest_mixture_of_other_formulas": [{"formula": "RbMnBr3", "space_group": "Pnma", "share_of_atoms": 0.556, "formation_energy_eV_per_atom": -1.585, "structure_is_by_analogy": true}, {"formula": "RbI2Br", "space_group": "Pnma", "share_of_atoms": 0.444, "formation_energy_eV_per_atom": -1.008, "structure_is_by_analogy": true}], "energy_above_that_mixture_meV_per_atom": 119}, "structure": {"cell": {"a": 7.757, "c": 9.93}, "sites": [["Rb", "4d", 0, 0.5, 0.25], ["Mn", "2a", 0, 0, 0], ["I", "4e", 0, 0, 0.2787], ["Br", "8h", 0.2281, 0.2281, 0]], "relaxed_in": "r²SCAN+U+rVV10 (U = 1.7 eV on Mn)", "before_relaxation": {"source": "a calculated one from the Alexandria database", "space_group": "I4/mmm", "cell": {"a": 7.821, "c": 10.803}, "sites": [["Rb", "4d", 0, 0.5, 0.25], ["Mn", "2a", 0, 0, 0], ["I", "4e", 0, 0, 0.2521], ["Br", "8h", 0.2227, 0.2227, 0]]}}, "notes_on_the_results": {"notes": ["The values with spin–orbit coupling rest on a further run, with no atom moved and the spins started along c. All the others leave it out. The coupling's change in the states at the Fermi level is only rough, above all near a band's edge, since its tetrahedra aren't corrected for the bands' curvature.", "Occupations of the d shells' natural orbitals, out of 1 for each spin, with U = 1.7 eV on Mn: Mn, majority 1.00 × 3, 0.87, 0.80 and minority 0.23, 0.22, 0.05 × 3.", "The electrons with a U may settle in several states, and this is the lowest that a search found in this cell.", "The crystal comes out as a metal with its U, which suits insulators: a U favours moments, and an order of charges or orbitals that would open a gap can be missed.", "In r²SCAN+U+rVV10, opposed spins were also started from a structure in which octahedra of Mn had been given a Jahn–Teller distortion. Of those two starts, the lowest that still had large spins opposed to each other relaxes to a state that is antiferromagnetic, and lies 26 meV per Mn above the ground state. From there, the ground state's own order relaxes to no clearly lower state.", "r²SCAN+U+rVV10 can leave a compound of trivalent Mn without a gap, and in another magnetic order, where the real one is an insulating antiferromagnet."]}, "run_times": {"relaxation_and_ground_state": ["The learned potential PET-OMat, first guess at the structure, which DFT may not use (9 atoms): 8 s on 4 vCPUs (AMD EPYC).", "r²SCAN+U+rVV10 single point, 21 runs (9 atoms, spin-polarised): from 5 s (16 k-points, light settings) to 17 s (75 k-points, light settings) on 4 vCPUs, summing to 3.7 min.", "r²SCAN+U+rVV10 single point, 10 runs (spin-polarised): from 7 s (18 atoms, 54 k-points, light settings) to 2.5 min (36 atoms, 128 k-points) on 16 vCPUs, summing to 6.8 min.", "r²SCAN+U+rVV10 search for the lowest filling of the orbitals, 2 runs (9 atoms, 2×2×2 k-mesh, spin-polarised, light settings): 12 s to 2.6 min each on 4 vCPUs.", "r²SCAN+U+rVV10 relaxation, 3 runs (spin-polarised): from 22 s (9 atoms, 5×5×5 k-mesh, 7 steps) to 59 s (18 atoms, 72 k-points, 7 steps) on 16 vCPUs, summing to 2.0 min.", "r²SCAN+U+rVV10 single point with band energies, 3 runs (9 atoms, 8×8×8 k-mesh, spin-polarised): from 21 s (bands at 24 k-points) to 34 s (bands at 94 k-points) on 16 vCPUs (Intel Xeon), summing to 78 s.", "r²SCAN+U+rVV10 single point with density of states (9 atoms, 75 k-points, 600-point k-mesh for the density of states, spin-polarised): 21 s on 16 vCPUs (Intel Xeon).", "r²SCAN+U+rVV10+SOC single point with density of states (9 atoms, 75 k-points, 600-point k-mesh for the density of states): 35 s on 16 vCPUs (Intel Xeon).", "r²SCAN+U+rVV10 single point, 6 runs (spin-polarised): from 13 s (9 atoms, 128 k-points, light settings) to 28 s (18 atoms, 64 k-points, light settings) on 16 vCPUs (Intel Xeon), summing to 1.9 min.", "r²SCAN+U+rVV10 relaxation, 3 runs (spin-polarised): from 25 s (9 atoms, 8×8×8 k-mesh, 2 steps) to 44 s (18 atoms, 72 k-points, 7 steps) on 16 vCPUs (Intel Xeon), summing to 1.7 min.", "Together these used 4.4 vCPU-hours."]}}